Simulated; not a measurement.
{"formula": "C11H12N4O8Zn2", "space_group": "P-1", "property": "Bader charges", "method": {"name": "r²SCAN+rVV10, with Bader's analysis of the density", "program": "our DFT code", "known_error": "In our tests on over 100 crystals, our DFT code's and VASP's mean charges of an element differed by 0.01 e in the median, and by about 0.3 e at most, in perchlorates, where our DFT code's match a calculation with all the electrons."}, "notes": ["Sites are numbered by element in the order of the structure's list, and are given only where an element's atoms differ by 0.05 e or more.", "A Bader charge is not an oxidation state: in a salt it's usually smaller, and in an alloy it also counts how the atoms share the space.", "Our own script averages the atoms' charges, and gives any maximum of the density on a bond between two like atoms of a non-metal or metalloid to those atoms.", "The remaining notes are on the crystal's structure and ground state.", "The gap in r²SCAN+rVV10 is typically 20 to 30% too narrow, by our tests."], "caution": "The crystal's structure or ground state is in some doubt; see the notes after the results.", "values": {"mean_charges_e": {"Zn": 1.38, "C": 0.89, "O": -1.25, "N": -1.3, "H": 0.22}, "charges_of_unlike_sites_e": {"Zn1": 1.34, "Zn2": 1.42, "C1": -0.03, "C2": 1.06, "C3": 1.73, "C4": 0.46, "C5": 1.01, "C6": 0.3, "C7": 1.72, "C8": 1.38, "C9": 1.93, "C10": 0.3, "C11": -0.05, "O1": -1.24, "O2": -1.28, "O3": -1.27, "O4": -1.27, "O5": -1.26, "O6": -1.22, "O7": -1.23, "O8": -1.25, "N1": -1.29, "N2": -1.33, "N3": -1.33, "N4": -1.24, "H1": 0.09, "H2": 0.13, "H3": 0.62, "H4": 0.11, "H5": 0.05, "H6": 0.09, "H7": 0.05, "H8": 0.63, "H9": 0.1, "H10": 0.62, "H11": 0.12, "H12": 0.04}, "mean_basin_volumes_Å3": {"Zn": 10.0, "C": 7.6, "O": 15.5, "N": 12.6, "H": 4.8}}, "structure": {"cell": {"a": 7.558, "b": 8.7, "c": 11.013, "alpha": 80.48, "beta": 83.75, "gamma": 74.58}, "sites": [["Zn", "2i", 0.02, 0.2987, 0.3075], ["Zn", "2i", 0.1127, 0.0269, 0.6015], ["C", "2i", 0.0059, 0.9244, 0.9923], ["C", "2i", -0.004, 0.6212, 0.3669], ["C", "2i", 0.0391, 0.8727, 0.8685], ["C", "2i", 0.2209, 0.71, 0.2758], ["C", "2i", 0.2481, 0.5508, 0.2583], ["C", "2i", 0.3468, 0.2188, 0.8852], ["C", "2i", 0.3387, 0.6817, 0.5634], ["C", "2i", 0.3578, 0.7932, 0.2311], ["C", "2i", 0.4669, 0.4564, 0.8569], ["C", "2i", 0.4258, 0.2963, 0.1911], ["C", "2i", 0.4892, 0.5792, 0.494], ["O", "2i", 0.0364, 0.2373, 0.1443], ["O", "2i", 0.1331, 0.9409, 0.7866], ["O", "2i", 0.0971, 0.0926, 0.4129], ["O", "2i", 0.232, 0.6115, 0.634], ["O", "2i", 0.3283, 0.8305, 0.5468], ["O", "2i", 0.3332, 0.5239, 0.9177], ["O", "2i", 0.3568, 0.114, 0.6033], ["O", "2i", 0.359, 0.9311, 0.2482], ["N", "2i", 0.0573, 0.7527, 0.3473], ["N", "2i", 0.1062, 0.4933, 0.3153], ["N", "2i", 0.4004, 0.4666, 0.1986], ["N", "2i", 0.4945, 0.296, 0.8366], ["H", "2i", 0.0185, 0.1635, 0.93], ["H", "2i", 0.1322, 0.386, 0.5825], ["H", "2i", 0.2004, 0.0268, 0.3674], ["H", "2i", 0.255, 0.2934, 0.9473], ["H", "2i", 0.27, 0.2075, 0.8101], ["H", "2i", 0.3262, 0.2799, 0.1333], ["H", "2i", 0.4041, 0.0988, 0.9334], ["H", "2i", 0.4302, 0.0759, 0.6751], ["H", "2i", 0.4195, 0.3632, 0.5686], ["H", "2i", 0.4508, 0.1216, 0.5357], ["H", "2i", 0.4351, 0.7502, 0.8468], ["H", "2i", 0.4095, 0.2318, 0.2839]], "relaxed_in": "r²SCAN+rVV10", "starting_structure": "a measured one from the Crystallography Open Database"}, "ground_state": {"method": "r²SCAN+rVV10", "program": "our DFT code", "energy_above_hull_meV_per_atom": 159, "magnetic_order": "none"}, "notes_on_the_results": {"notes": ["The basins leave out 2% of the cell, where the density is under 0.001 electrons per bohr³.", "The remaining notes are on the crystal's structure and ground state.", "Its volume ends 7% smaller than in the measured structure from which it began."]}, "run_times": {"this_property": ["Our DFT code, r²SCAN+rVV10 single point with Bader charges (74 atoms, 60 k-points): 63 s on 16 vCPUs (AMD EPYC)."]}}